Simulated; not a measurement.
{"formula": "Sr2CoRhO5", "space_group": "Cmc2_1", "property": "surface energy and band edges", "of": {"face": "(0 0 1)", "terminations": ["Sr, with O at 0.35 Å beneath it as cut", "O, with Sr at 0.22 Å beneath it as cut"]}, "method": {"name": "r²SCAN+U (U = 2.3 eV on Co) on a slab", "program": "dft"}, "notes": ["The cut breaks 30.8 Sr–O (2.52 to 2.96 Å) bonds per nm², for the two new faces together.", "The slab's two sides differ, so its energy and stress are their means, and any pair of numbers is in the order of the terminations.", "With a U, the d or f electrons at a face may have several states, and no other was sought.", "The slab is bare and stoichiometric. A learned potential (PET-OMat) chose its cut.", "The remaining notes are on the crystal's structure and ground state.", "In our tests on oxides, the gap in r²SCAN with a U missed measured ones by 0.5 eV on average, and was about as often too wide as too narrow.", "r²SCAN+U can choose the wrong magnetic order, or give one to a crystal that really has none."], "caution": "Some of these results are doubtful; see the notes after them.", "values": {"mean_surface_energy_J_per_m2": null, "ionisation_energy_eV": null, "electron_affinity_eV": null}, "structure": {"cell": {"a": 3.314, "b": 13.695, "c": 10.189}, "sites": [["Sr", "4a", 0, 0.1104, 0], ["Sr", "4a", 0, 0.1426, 0.3706], ["Co", "4a", 0, 0.4617, 0.2268], ["Rh", "4a", 0, 0.2086, 0.6589], ["O", "4a", 0, 0.0587, 0.6384], ["O", "4a", 0, 0.2847, 0.0341], ["O", "4a", 0, 0.3158, 0.2834], ["O", "4a", 0, 0.3626, 0.6783], ["O", "4a", 0, 0.5027, 0.3919]], "relaxed_in": "r²SCAN+U (U = 2.3 eV on Co)", "starting_structure": "a calculated one from the Alexandria database", "slab": {"atoms": 108, "thickness_A": 30.6, "surface_cell": {"a": 6.63, "b": 7.05, "gamma": 76.4}}}, "ground_state": {"method": "r²SCAN+U", "program": "dft", "energy_above_hull_meV_per_atom": 59, "magnetic_order": "antiferromagnetic"}, "notes_on_the_results": {"notes": ["Those differ slightly, which adds to the error of any difference between the runs, and can by itself fail a check.", "As cut, the slab has an electric field inside, from a polar cut or from charge that passes between its sides, and it wasn't relaxed. Another termination of this face needn't have one. Such a field tilts a slab's levels, and makes its energy depend on its thickness. So its figures are unreliable, and none is given as a value."], "on_the_method": {"known_error": "None applies, since it gives no value."}}, "run_times": {"this_property": ["The learned potential PET-OMat, first guess at the structure, which DFT may not use (36 atoms): 13 s on 4 vCPUs (AMD EPYC).", "The learned potential PET-OMat, screening and relaxations of candidate slabs, 4 runs: from 75 s (at most 96 atoms, 1 face) to 7.5 min (at most 200 atoms, 6 faces) on 16 vCPUs (AMD EPYC), summing to 16 min.", "r²SCAN+U relaxation in a fixed cell, 3 runs (spin-polarised): from 4.0 min (36 atoms, 75 k-points, 6 steps) to 15 min (108 atoms, 12 k-points, cell with vacuum, 5 steps) on 16 vCPUs (Intel Xeon), summing to 28 min.", "r²SCAN+U single point, 7 runs (spin-polarised): from 68 s (36 atoms, 80 k-points) to 13 min (108 atoms, 20 k-points, cell with vacuum) on 16 vCPUs (Intel Xeon), summing to 33 min.", "r²SCAN+U single point (108 atoms, 72 k-points, spin-polarised, cell with vacuum): 22 min on 32 vCPUs (Intel Xeon).", "r²SCAN+U single point with band energies, 3 runs (spin-polarised): from 22 s (36 atoms, 20 k-points, bands at 1 k-point) to 17 min (108 atoms, 15 k-points, bands at 17 k-points, cell with vacuum) on 16 vCPUs (Intel Xeon), summing to 19 min.", "HSE06 single point with band energies (36 atoms, 20 k-points, bands at 3 k-points, spin-polarised): 77 s on 32 vCPUs (Intel Xeon).", "HSE06 single point (72 atoms, 6 k-points, spin-polarised, cell with vacuum): 2.8 h on 32 vCPUs (Intel Xeon).", "r²SCAN+U single point (108 atoms, 20 k-points, spin-polarised, cell with vacuum): 91 min on 32 vCPUs (Intel Xeon).", "r²SCAN+U single point, out of memory, 3 runs (108 atoms, spin-polarised, cell with vacuum): from 7 s (72 k-points) to 10 s (15 k-points) on 32 vCPUs (Intel Xeon), summing to 26 s.", "r²SCAN+U single point, with its SCF unconverged, 4 runs (108 atoms, 15 k-points, spin-polarised, cell with vacuum): 39 min to 3.9 h each on 32 vCPUs (Intel Xeon), summing to 7.3 h.", "Together these used 409 vCPU-hours.", "These runs were for 5 cuts of its faces together."]}}